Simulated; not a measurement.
{"formula": "MnRhSi", "space_group": "P-62m", "property": "electric field gradients and quadrupole couplings", "method": {"name": "r²SCAN", "program": "dft", "known_error": "In our tests on 74 crystals, none a known magnet or with a U, 83 quadrupole couplings lay typically 10% from the measured ones, but small ones can be far off, and in four salts with nearly degenerate d orbitals Fe's Mössbauer splittings were mostly 1.6 to 3 times too large."}, "notes": ["The gradients are for atoms at rest. Vzz is the tensor's principal value of largest size. A coupling is the size of eQVzz/h, for the isotope's tabulated quadrupole moment Q (Stone, IAEA, INDC(NDS)-0833, 2021). A site's number counts its element's sites in the structure's order.", "The gradients are those of the magnetic state, whose order, uneven filling of the orbitals or slight distortion can give a site a gradient or an asymmetry that the structure's symmetry forbids. Where it makes a site's atoms differ, the largest is given. An NQR line leaves out the hyperfine field of that order, which would split it.", "The remaining notes are on the crystal's structure and ground state.", "r²SCAN can give a metal moments that are too large, or that the real one lacks, and can choose the wrong order.", "r²SCAN's large moments on Mn made several metals' volumes over 5% too large in our tests."], "caution": "Some of these results are doubtful; see the notes after them.", "values": {"sites": {"Mn": {"Vzz_1e21_V_per_m2": -2.16, "asymmetry": 0.35, "Vzz_axis": "at right angles to c (towards a neighbouring Si)", "isotope": "55Mn", "quadrupole_coupling_size_MHz": 17.2, "highest_NQR_line_MHz": 5.04}, "Rh": {"Vzz_1e21_V_per_m2": -1.4, "asymmetry": 0.77}, "Si1": {"Vzz_1e21_V_per_m2": -2.01, "asymmetry": 0.0}, "Si2": {"Vzz_1e21_V_per_m2": 2.37, "asymmetry": 0.0}}}, "structure": {"cell": {"a": 6.363, "c": 3.545}, "sites": [["Mn", "3f", 0.4071, 0, 0], ["Rh", "3g", 0.7424, 0, 0.5], ["Si", "1a", 0, 0, 0], ["Si", "2d", "1/3", "2/3", 0.5]], "relaxed_in": "r²SCAN", "starting_structure": "a calculated one from the Open Quantum Materials Database"}, "ground_state": {"method": "r²SCAN", "program": "dft", "energy_above_hull_meV_per_atom": 0, "magnetic_order": "ferromagnetic"}, "notes_on_the_results": {"notes": ["By Löwdin's projections, Mn's d orbitals hold 5.56 electrons, and dxy + dx²−y² − (dxz + dyz)/2 − dz² is 0.00, with z along the axis of Vzz. These counts move charge from anions to cations, so they compare only between sites with like neighbours, and to about 0.03 electron. A positive imbalance makes Vzz more positive, but uneven p orbitals, which aren't counted, often outweigh it.", "At Rh, Si1 and Si2, a coarser mesh of k-points may change the gradient by up to a quarter, or by 0.04 × 10²¹ V/m² where it is small."]}, "run_times": {"this_property": ["r²SCAN single point with electric field gradients, 2 runs (9 atoms, spin-polarised): 52 s (1,800 k-points) and 91 s (3,887 k-points) on 16 vCPUs (AMD EPYC).", "r²SCAN single point (9 atoms, 896 k-points, spin-polarised): 2.4 min on 4 vCPUs (AMD EPYC).", "Together these used 48 vCPU-minutes."]}}